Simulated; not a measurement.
{"formula": "Hf3TiCr8", "space_group": "P3m1", "property": "orbital make-up of the electronic states", "method": {"name": "r²SCAN, with Löwdin's projections of the states", "program": "our DFT code", "known_error": "In our tests on 61 crystals, our DFT code and VASP agreed within 0.05 eV on a centre and 1 point on a share nine times in ten, but another choice of orbitals often changes a share by 10 to 60% of itself, and typically moves a centre by 0.1 eV, or by 0.3 for an early metal's d and 0.7 for a metal's p."}, "notes": ["Our DFT code projects the states on free atoms' orbitals, made orthogonal by Löwdin's method, and our own script averages over energy, so counts and shares are approximate.", "A shell's centre is the mean energy of the middle 80% of its filled states, over all its element's atoms, and its marks are the means around their 10% and 90% points. Its count includes its share of the bonds, so a formally empty shell has one too.", "Energies are from the Fermi level, and states are counted down to −17 eV. A shell may have gaps between its marks, so its centre is a mean and needn't be a level. Weight in a distant band can pull a mark far out, and the centre too.", "Densities of states are of both spins, and are converged to about 5%, except beside narrow peaks and in dips. Those at the Fermi level are averaged over about 0.1 eV, so beside a steep edge they take in its tail.", "The rest of the states lies in shells that aren't named, such as most elements' outer s, or in no orbital, as between the atoms. Most metals' empty p shells aren't projected on, so their neighbours' counts and shares take in part of that weight.", "These states are calculated without spin–orbit coupling, which would split Hf 5d.", "The remaining notes are on the crystal's structure and ground state.", "r²SCAN puts the magnetic metals Cr, Fe and Co too low in energy beside many of their compounds, so one that has been made can seem unstable, most of all where that element is among its competing phases.", "r²SCAN can give a metal moments that are too large, or that the real one lacks, and can choose the wrong order."], "caution": "The crystal's structure or ground state is in some doubt; see the notes after the results.", "structure": {"cell": {"a": 5.011, "c": 8.03}, "sites": [["Hf", "1a", 0, 0, 0], ["Hf", "1a", 0, 0, 0.381], ["Hf", "1b", "1/3", "2/3", 0.5071], ["Ti", "1b", "1/3", "2/3", 0.8824], ["Cr", "1c", "2/3", "1/3", 0.4431], ["Cr", "1c", "2/3", "1/3", 0.9417], ["Cr", "3d", 0.4969, 0.5031, 0.1884], ["Cr", "3d", 0.8357, 0.1643, 0.6959]], "relaxed_in": "r²SCAN", "starting_structure": "a calculated one from the Alexandria database"}, "values": {"filled_shells": {"Hf 5d": {"electrons_per_atom": 3.1, "centre_eV": -1.77, "lower_mark_eV": -3.7, "upper_mark_eV": -0.4}, "Ti 3d": {"electrons_per_atom": 2.8, "centre_eV": -1.32, "lower_mark_eV": -3.3, "upper_mark_eV": -0.3}, "Cr 3d": {"electrons_per_atom": 5.2, "centre_eV": -1.68, "lower_mark_eV": -3.3, "upper_mark_eV": -0.5}}, "states_at_the_fermi_level_per_eV_per_atom": 0.55, "mean_states_per_eV_per_atom_in_ranges_from_the_fermi_level": {"−1.5 to 0 eV": 1.51, "−0.3 to 0 eV": 0.78, "0 to 0.3 eV": 0.57, "0 to 1.5 eV": 1.05}, "shares_at_the_fermi_level_percent": {"Cr 3d": 70, "Hf 5d": 12, "Ti 3d": 6, "the rest": 12}, "states_at_the_fermi_level_per_eV_per_atom_of_its_element": {"Hf 5d": 0.26, "Ti 3d": 0.4, "Cr 3d": 0.58}}, "ground_state": {"method": "r²SCAN", "program": "our DFT code", "energy_above_hull_meV_per_atom": 115, "magnetic_order": "antiferromagnetic"}, "notes_on_the_results": {"notes": ["Within 1.5 eV of the Fermi level the density of states, per eV and atom and averaged over about 0.1 eV, is highest (1.91) at −1.10 eV. It stays above half of that from −2.18 to −0.23 eV, which reaches beyond those 1.5 eV. Within 1.5 eV of the Fermi level it is lowest (0.55) at +0.05 eV.", "The remaining notes are on the crystal's structure and ground state.", "In its magnetic order, a distortion strains the crystal by up to 0.4%, which is averaged out in the structure that is given."]}, "run_times": {"this_property": ["Our DFT code, r²SCAN single point with density of states (24 atoms, 140 k-points, 832-point k-mesh for the density of states, spin-polarised): 13 min on 16 vCPUs (AMD EPYC)."]}}